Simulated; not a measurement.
{"formula": "CuZnW2O8", "space_group": "P1", "property": "relaxed structure and formation energy", "method": {"name": "r²SCAN+U (U = 3 eV on Cu and 3 eV on W)", "program": "dft", "known_error": "On oxides, oxysalts and halides of mono- and divalent Cu in our tests, each left out of the fit of its elements' energies, it missed measured formation enthalpies by 0.02 eV per atom on average. Its competing phases and elements may have used one too. Put on one zero, their energies agreed within 0.13 meV per atom in nine of ten, but about one magnetic run in fifty ended in another state."}, "notes": ["A learned potential took the relaxation's first steps, and DFT finished it. No distortion of lower symmetry was looked for, except any that an order of spins or orbitals brings, so the crystal may be unstable against one.", "The values with spin–orbit coupling rest on a further run, with no atom moved and the spins started along c. All the others leave it out.", "The hull is built from a list of measured and predicted phases of these elements, in the same method. Most of those were relaxed by a learned potential and then loosely by DFT, which in a few left the potential's cell as it was.", "The energies of the metals with a U, and of O₂, F₂ and Cl₂, each have a shift that is fitted to measured formation enthalpies.", "A label such as W1 counts that element's sites, in the structure's order.", "The formation energy is relative to Cu's fitted energy, hcp Zn, W's fitted energy and O₂'s fitted energy.", "Our list of phases has no other structure of this formula, so none was compared.", "The relaxed crystal is itself among the listed phases, one from the Materials Project.", "Its gap is called direct or indirect in the zone of the magnetic cell, which is twice as large as the crystal's primitive cell and folds its bands.", "The formation energy isn't corrected for spin–orbit coupling.", "In our tests on ten oxides and oxychlorides of divalent Cu, the gap in r²SCAN with a U missed measured ones by 0.4 eV on average, and was from 1.0 too narrow to 0.4 too wide.", "r²SCAN+U can choose the wrong magnetic order, or give one to a crystal that really has none."], "caution": "Some of these results are doubtful; see the notes after them.", "structure": {"cell": {"a": 4.691, "b": 4.892, "c": 5.8, "alpha": 88.88, "beta": 85.51, "gamma": 88.18}, "sites": [["Cu", "1a", 0, 0, 0], ["Zn", "1a", 0.9915, 0.486, 0.6513], ["W", "1a", 0.4924, 0.5074, 0.1587], ["W", "1a", 0.5102, 0, 0.5165], ["O", "1a", 0.2386, 0.1494, 0.7234], ["O", "1a", 0.2485, 0.6681, 0.9746], ["O", "1a", 0.2879, 0.688, 0.4491], ["O", "1a", 0.2894, 0.2007, 0.2479], ["O", "1a", 0.7209, 0.3126, 0.4417], ["O", "1a", 0.72, 0.8218, 0.2222], ["O", "1a", 0.7499, 0.8319, 0.6974], ["O", "1a", 0.7651, 0.3418, 0.9642]], "relaxed_in": "r²SCAN+U (U = 3 eV on Cu and 3 eV on W)", "before_relaxation": {"source": "a calculated one from the Materials Project", "space_group": "P1", "cell": {"a": 4.745, "b": 5.011, "c": 5.883, "alpha": 88.35, "beta": 86.01, "gamma": 87.15}, "sites": [["Cu", "1a", 0, 0, 0], ["Zn", "1a", 0.9904, 0.4943, 0.6629], ["W", "1a", 0.4982, 0.5107, 0.1701], ["W", "1a", 0.5048, 0.0051, 0.5119], ["O", "1a", 0.236, 0.1532, 0.726], ["O", "1a", 0.2457, 0.6707, 0.98], ["O", "1a", 0.2871, 0.6916, 0.4528], ["O", "1a", 0.2904, 0.2023, 0.2495], ["O", "1a", 0.7197, 0.319, 0.4469], ["O", "1a", 0.7219, 0.8257, 0.2238], ["O", "1a", 0.7506, 0.836, 0.6987], ["O", "1a", 0.7668, 0.3421, 0.9689]]}}, "values": {"formation_energy_eV_per_atom": -1.911, "energy_above_hull_meV_per_atom": 5, "band_gap_eV": 2.09, "gap_is_direct": false, "least_direct_gap_eV": 2.17, "density_g_per_cm3": 7.82, "volume_Å3_per_atom": 11.05, "magnetic_order": "antiferromagnetic", "kind_of_order_is_decided_in_this_method": true, "net_moment_μB_per_formula_unit": 0.0, "band_gap_with_spin_orbit_eV": 2.08, "dimensions_of_bonding": 3, "is_polar": true, "nearest_neighbours_Å": {"W–O": 1.77, "Cu–O": 1.97, "Zn–O": 2.02}, "neighbours": {"Cu": "6 O (4 at 1.97 to 2.02 and 2 at 2.31 to 2.36 Å) [CuO₆ octahedron, uneven bonds, angles 80 to 101°]", "Zn": "6 O (5 at 2.02 to 2.15 and 1 at 2.50 Å) [ZnO₆ octahedron, uneven bonds, angles 74 to 108°; 1 more O at 2.98 Å]", "W1 and W2": "6 O at 1.77 to 2.21 Å [WO₆ octahedron, uneven bonds, angles 74 to 105°]", "O1 and O8": "1 W at 1.82 to 1.83 Å, 1 Cu at 1.99 to 2.02 Å and 1 Zn at 2.04 to 2.15 Å", "O2": "1 W at 1.78 Å, 1 Cu at 1.97 Å (W–O–Cu 134°) and 1 Zn at 2.50 Å", "O3": "2 W at 1.94 and 2.07 Å and 1 Zn at 2.02 Å", "O4": "2 W at 1.85 and 2.14 Å and 1 Cu at 2.31 Å", "O5": "2 W at 1.87 and 2.21 Å and 1 Zn at 2.04 Å", "O6": "2 W at 1.96 and 2.09 Å and 1 Cu at 1.98 Å", "O7": "1 W at 1.77 Å, 1 Zn at 2.02 Å (W–O–Zn 131°) and 1 Cu at 2.36 Å"}, "shortest_distances_of_other_pairs_Å": {"Cu–Zn": 3.09, "W–W": 3.21, "Zn–W": 3.4, "Cu–W": 3.45}, "lowest_mixture_of_other_formulas": [{"formula": "CuWO4", "space_group": "P-1", "share_of_atoms": 0.5, "formation_energy_eV_per_atom": -1.744, "structure_is_from": "the Materials Project"}, {"formula": "ZnWO4", "space_group": "P2/c", "share_of_atoms": 0.5, "formation_energy_eV_per_atom": -2.089, "structure_is_from": "the Materials Project"}], "energy_above_that_mixture_meV_per_atom": 5}, "notes_on_the_results": {"notes": ["Through its 6 O, Cu shares edges with 2 Zn, and corners with 8 W. Through its 6 O, Zn shares edges with 2 Cu, and corners with 8 W. Through its 6 O, each W shares edges with 2 W, and corners with 4 Cu and 4 Zn.", "Occupations of the d shells' natural orbitals, out of 1 for each spin, with U = 3 eV on Cu and 3 eV on W: Cu, majority 1.00 × 2, 0.99 × 3 and minority 1.00 × 2, 0.99, 0.98, 0.28; W1, 0.39, 0.38, 0.35, 0.34, 0.33 in both spins; W2, 0.39 × 2, 0.34 × 2, 0.32 in both spins.", "The electrons with a U may settle in several states, and this is the lowest that a search found in this cell."]}, "run_times": {"relaxation_and_ground_state": ["The learned potential PET-MAD, first guess at the structure, which DFT may not use (12 atoms): 12 s on 4 vCPUs (AMD EPYC).", "r²SCAN+U single point, 11 runs: from 13 s (12 atoms, 72 k-points, light settings) to 83 s (12 atoms, 288 k-points, spin-polarised) on 4 vCPUs, summing to 6.3 min.", "r²SCAN+U single point, 8 runs (24 atoms, spin-polarised): from 14 s (36 k-points, light settings) to 24 s (144 k-points) on 16 vCPUs (AMD EPYC), summing to 2.4 min.", "r²SCAN+U search for the lowest filling of the orbitals, 2 runs (spin-polarised, light settings): 22 s (24 atoms, 12 k-points) and 44 s (12 atoms, 3×3×3 k-mesh) on 4 vCPUs (Intel Xeon 6975P-C).", "r²SCAN+U relaxation (12 atoms, 72 k-points, spin-polarised, 7 steps): 62 s on 4 vCPUs (Intel Xeon Platinum 8259CL).", "r²SCAN+U single point with band energies, 3 runs (24 atoms, spin-polarised): from 15 s (24 k-points, bands at 13 k-points) to 52 s (144 k-points, bands at 143 k-points) on 16 vCPUs (AMD EPYC), summing to 98 s.", "r²SCAN+U single point with band energies (24 atoms, 144 k-points, bands at 52 k-points, spin-polarised): 3.1 min on 4 vCPUs (Intel Xeon 6975P-C).", "r²SCAN+U+SOC single point with band energies (24 atoms, 24 k-points, bands at 13 k-points): 75 s on 16 vCPUs (AMD EPYC).", "Together these used 2.2 vCPU-hours."]}}